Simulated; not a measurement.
{"formula": "NaPbBr2Cl", "space_group": "Cmcm", "property": "refractive index and optical absorption", "method": {"name": "r²SCAN with spin–orbit coupling, by independent particles, with the shift that would give HSE06's gap without the coupling, and without excitons, local fields or phonons", "program": "dft", "known_error": "In our tests it missed 15 measured gaps of compounds of Tl, Pb or Bi by 0.4 eV on average, mostly too low, and eight refractive indices were 4% too high."}, "notes": ["Each transition is smeared by 0.1 eV, which limits how well an onset is placed.", "If this is a halide perovskite, its gap with the coupling is far too narrow: in our tests by 0.5 eV with germanium, and in static cubic cells by 1.1 to 2.1 with tin and 1.5 with lead.", "The remaining notes are on the crystal's structure and ground state.", "Without spin–orbit coupling, the gap in r²SCAN+rVV10 of a halide of Tl or Pb is typically about 10% too narrow.", "With spin–orbit coupling a gap in r²SCAN+rVV10 is usually too narrow, so it needn't be nearer the real one than the gap without."], "values": {"refractive_index_at_long_wavelengths": 2.11, "electronic_permittivity": 4.43, "refractive_index_at_589_nm": 2.2, "refractive_index_at_589_nm_by_polarisation": {"along a": 2.21, "along b": 2.12, "along c": 2.28}, "birefringence_at_long_wavelengths": 0.127, "birefringence_at_589_nm": 0.166, "abbe_number": 15, "onset_of_direct_absorption_at_1_per_μm_eV": 3.84, "onset_above_band_gap_eV": 0.2, "onset_of_direct_absorption_at_10_per_μm_eV": 3.99, "direct_absorption_at_589_nm_per_μm": 0, "efficiency_of_an_ideal_solar_cell_0.5_μm_thick_by_direct_absorption_percent": 0.2}, "structure": {"cell": {"a": 4.189, "b": 13.649, "c": 9.604}, "sites": [["Na", "4a", 0, 0, 0], ["Pb", "4c", 0, 0.2643, 0.25], ["Br", "8f", 0, 0.3549, 0.5606], ["Cl", "4c", 0, 0.9097, 0.25]], "relaxed_in": "r²SCAN+rVV10", "starting_structure": "a calculated one from the Alexandria database"}, "ground_state": {"method": "r²SCAN+rVV10", "program": "dft", "energy_above_hull_meV_per_atom": 12, "magnetic_order": "none"}, "notes_on_the_results": {"notes": ["Every transition is moved up by 0.54 eV, which without the coupling would make the least direct gap 4.41 eV, as in HSE06. The coupling narrows r²SCAN's least direct gap by 0.57 eV, to 3.29 eV, which the shift makes 3.84 eV. It narrows r²SCAN's band gap by 0.60 eV, and the same change turns the 4.23 eV in HSE06 into 3.63 eV.", "The polarisations' onsets lie close together: their spread, from where one reaches 1 per μm to where all do, is 0.06 eV.", "Up to 11 eV, the mean ε₂, smoothed by 0.1 eV, has peaks of 6.8 at 4.6 eV and 7.5 at 6.4 eV.", "Without the coupling, by the same functional and shift, absorption would reach 1 per μm at 4.41 eV, which is 0.18 eV above its band gap of 4.23 eV; the spread between polarisations would be 0.28 eV; the index at 589 nm would be 2.14; the Abbe number would be 19.5; a film's efficiency would be 0.0%."]}, "run_times": {"this_property": ["r²SCAN single point, 2 runs (10 atoms): 7 s (48 k-points) and 14 s (144 k-points) on 4 vCPUs (Intel Xeon).", "r²SCAN single point with band energies, 2 runs (10 atoms, 48 k-points): 10 s (bands at 18 k-points) and 16 s (bands at 63 k-points) on 4 vCPUs (Intel Xeon).", "HSE06 single point with band energies, 2 runs (10 atoms, 24 k-points): 12 s (bands at 1 k-point) and 14 s (bands at 5 k-points) on 16 vCPUs (Intel Xeon).", "r²SCAN+SOC single point with band energies (10 atoms, 48 k-points, with a search for the band edges over many further k-points): 18 s on 16 vCPUs (Intel Xeon).", "r²SCAN+SOC single point with independent-particle optics (10 atoms, 48 k-points, 3,072-point k-mesh for the optics, 188 bands): 15 min on 16 vCPUs (Intel Xeon).", "r²SCAN single point with independent-particle optics (10 atoms, 48 k-points, 3,072-point k-mesh for the optics, 94 bands): 2.9 min on 16 vCPUs (Intel Xeon).", "r²SCAN single point with independent-particle optics (10 atoms, 81 k-points, 94 bands, k·p interpolation between the k-points): 96 s on 4 vCPUs (Intel Xeon).", "Together these used 5.1 vCPU-hours."]}}